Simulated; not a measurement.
{"material": "monolayer PdSe₂ on Nb(100)", "family": "contacts to monolayer semiconductors", "design": {"channel": "PdSe2", "contact": "Nb", "face": "(100)"}, "system": "monolayer PdSe₂ on Nb(100)", "channel": "PdSe₂", "contact": "Nb", "contact_structure": "bcc", "contact_face": "(100)", "method": "One unstrained sheet on a slab of the contact, relaxed in r²SCAN+rVV10 by our DFT code, with 0.1 eV of Gaussian smearing, from a structure that the learned potential PET-MAD had chosen and relaxed. The free sheet's HSE06 band edges, with spin–orbit shifts from r²SCAN in VASP, are placed by the electrostatic potential at the sheet's innermost atoms. The values are the cells' weighted mean.", "check_against_measurements": {"summary": "Against published spectra of 18 monolayers on clean conductors (such as those of Bruix et al.), hole barriers were 0.20 eV off (root mean square, and 0.64 at worst), and the change from one channel to another 0.13 eV off, while three monolayer transistors' electron barriers (Xing et al. and Liu et al.) were 0.16 to 0.63 eV under the calculated ones. The change from one contact to another is much less sure: in those spectra it was 0.23 eV off, no better than predicting no change (0.20), and in devices, mostly of thicker flakes that were calculated as one sheet, it was 0.34 eV off against 0.42, a gain that rests on one laboratory's series, with only 5 of 14 large calculated changes measured at half their size or more. One more measured contact gave no result, as its relaxation didn't settle. A later comparison, with one spectrum each of MoSSe, WSSe, PtTe₂, phosphorene, arsenene and PbI₂ (such as that of Sakano et al.), was worse: their hole barriers were 0.38 eV off (0.73 for phosphorene), and a change of channel 0.41 eV, against 0.73 for predicting none. Beyond those, only the dichalcogenides of Mo and W, PtSe₂, InSe and GaSe were compared. The other properties, the metallic compounds and most of the other contacts weren't.", "properties": {"electron barrier": {"bar": "missed, with an error of 0.23 eV in a change of contact in spectra, against 0.20 for predicting no change, though it met the bar in devices and, over all the spectra, for a change of channel", "least_change_taken_as_resolved": "0.45 eV"}, "hole barrier": {"bar": "missed, with an error of 0.23 eV in a change of contact in spectra, against 0.20 for predicting no change, though it met the bar in devices and, over all the spectra, for a change of channel", "least_change_taken_as_resolved": "0.45 eV"}}, "failed": {"a barrier's change between two contacts, against spectra": "an error in a change of 0.23 eV, against a bar of 0.40 and 0.20 for predicting no change, though it beat that against devices"}}, "limits": "This is an ideal, clean and static contact to an undoped sheet, unlike a metal that is evaporated straight onto one. The free sheet's edges are moved rigidly, which leaves out the contact's screening of the gap and the mixing of their states. Barriers read from transistors can be far lower. Only pure Fe, Co and Ni have spin, and no charge density wave is looked for, though a contact's free top layer can relax into one. The sheet can shift one thin slab's work function by up to about 0.3 eV.", "caution": "Some of these results are doubtful; see the notes after them.", "definitions": "The electron barrier is the sheet's conduction edge less the Fermi level, and the hole barrier the Fermi level less its valence edge. The spacing is between the two facing planes of atoms. The work of separation parts the two without letting either relax.", "free_sheet": {"structure": "pentagonal", "lattice_A": [5.642, 5.847], "ionisation_energy_eV": 5.971, "electron_affinity_eV": 3.726}, "values": {"electron_barrier_eV": 1.259, "hole_barrier_eV": 0.986, "work_function_of_slab_underside_eV": 3.631, "vacuum_level_change_on_adding_sheet_eV": 1.599, "rigid_work_of_separation_J_per_m2": 6.289, "spacing_between_outer_planes_A": 1.491}, "cells": [{"contact_thickness": "5 planes", "contact_strains": [0.0423, -0.0283], "area_A2": 197.9, "weight": 0.5, "values": {"electron_barrier_eV": 1.213, "hole_barrier_eV": 1.032, "work_function_of_slab_underside_eV": 3.632, "vacuum_level_change_on_adding_sheet_eV": 1.632, "rigid_work_of_separation_J_per_m2": 6.431, "spacing_between_outer_planes_A": 1.508}, "largest_force_eV_per_A": 0.021, "structure_from_learned_potential": {"cell_A": [[0.0, 11.693, 0.0], [-16.925, 0.0, 0.0], [0.0, 0.0, 24.892]], "symbols": ["Se", "Se", "Pd", "Pd", "Se", "Se", "Se", "Se", "Pd", "Pd", "Se", "Se", "Se", "Se", "Pd", "Pd", "Se", "Se", "Se", "Se", "Pd", "Pd", "Se", "Se", "Se", "Se", "Pd", "Pd", "Se", "Se", "Se", "Se", "Pd", "Pd", "Se", "Se", "Nb", "Nb", "Nb", "Nb", "Nb", "Nb", "Nb", "Nb", "Nb", "Nb", "Nb", "Nb", "Nb", "Nb", "Nb", "Nb", "Nb", "Nb", "Nb", "Nb", "Nb", "Nb", "Nb", "Nb", "Nb", "Nb", "Nb", "Nb", "Nb", "Nb", "Nb", "Nb", "Nb", "Nb", "Nb", "Nb", "Nb", "Nb", "Nb", "Nb", "Nb", "Nb", "Nb", "Nb", "Nb", "Nb", "Nb", "Nb", "Nb", "Nb", "Nb", "Nb", "Nb", "Nb", "Nb", "Nb", "Nb", "Nb", "Nb", "Nb", "Nb", "Nb", "Nb", "Nb", "Nb", "Nb", "Nb", "Nb", "Nb", "Nb", "Nb", "Nb", "Nb", "Nb", "Nb", "Nb", "Nb", "Nb", "Nb", "Nb", "Nb", "Nb", "Nb", "Nb", "Nb", "Nb", "Nb", "Nb", "Nb", "Nb"], "positions_A": [[-10.894, -0.075, 17.892], [-9.818, 2.3, 17.847], [-9.093, 0.531, 16.354], [-6.103, 5.42, 14.795], [-8.938, 3.664, 14.636], [-7.106, 0.995, 14.665], [-11.98, 6.06, 17.074], [-10.793, 8.104, 17.278], [-10.802, 6.358, 14.937], [-5.109, 9.916, 14.962], [-9.839, 10.677, 14.583], [-7.95, 8.028, 14.57], [-5.489, -0.085, 16.914], [-4.335, 2.927, 14.662], [-3.468, 0.731, 15.89], [-0.085, 3.461, 16.121], [-1.492, 4.732, 14.523], [-1.073, 1.254, 15.652], [-4.986, 6.337, 16.753], [-5.638, 8.614, 17.056], [-3.479, 7.455, 14.95], [-0.414, 9.524, 14.954], [-2.682, 10.126, 16.017], [-1.109, 7.391, 16.175], [0.679, -1.184, 17.07], [1.903, 3.067, 17.629], [1.543, 1.265, 16.012], [6.514, 4.247, 16.564], [3.226, 4.28, 14.58], [5.147, 1.687, 14.642], [1.037, 5.325, 17.143], [2.296, 8.86, 16.635], [1.371, 6.866, 15.081], [4.598, 10.028, 16.758], [2.476, 11.413, 14.464], [4.406, 8.742, 14.422], [-2.753, 9.733, 13.449], [-0.976, 7.162, 13.608], [-7.437, 10.363, 13.501], [-5.625, 7.762, 13.411], [-3.754, 5.186, 13.408], [-1.932, 2.412, 13.489], [0.033, 0.083, 13.537], [-12.143, 11.091, 13.403], [-10.228, 8.457, 13.305], [-8.444, 5.842, 13.375], [-6.623, 3.208, 13.393], [-4.737, 0.566, 13.468], [-15.002, 9.095, 13.583], [-13.204, 6.516, 13.432], [-11.284, 4.019, 13.518], [-9.436, 1.354, 13.452], [-16.015, 4.58, 13.486], [-14.102, 2.024, 13.399], [-0.436, 9.422, 11.878], [-15.537, 6.824, 11.881], [-5.156, 10.039, 11.824], [-3.262, 7.463, 11.836], [-1.421, 4.841, 11.783], [-16.471, 2.273, 11.81], [-14.577, 11.374, 11.741], [-9.826, 10.731, 11.753], [-7.934, 8.119, 11.745], [-6.113, 5.507, 11.764], [-4.24, 2.88, 11.808], [-2.353, 0.281, 11.807], [-12.705, 8.773, 11.706], [-10.801, 6.173, 11.79], [-8.957, 3.577, 11.76], [-7.047, 0.963, 11.79], [-13.644, 4.254, 11.771], [-11.756, 1.665, 11.799], [-15.044, 9.095, 10.15], [-13.164, 6.496, 10.15], [-2.821, 9.744, 10.15], [-0.94, 7.146, 10.15], [-15.984, 4.547, 10.15], [-14.104, 1.949, 10.15], [-12.223, 11.044, 10.15], [-7.522, 10.394, 10.15], [-5.642, 7.795, 10.15], [-3.761, 5.197, 10.15], [-1.88, 2.598, 10.15], [0.0, 0.0, 10.15], [-10.343, 8.445, 10.15], [-8.462, 5.847, 10.15], [-6.582, 3.248, 10.15], [-4.701, 0.65, 10.15], [-11.283, 3.898, 10.15], [-9.403, 1.299, 10.15], [-12.694, 8.77, 8.458], [-10.813, 6.171, 8.458], [-0.47, 9.419, 8.458], [-15.514, 6.821, 8.458], [-13.634, 4.222, 8.458], [-11.753, 1.624, 8.458], [-9.873, 10.719, 8.458], [-5.171, 10.069, 8.458], [-3.291, 7.471, 8.458], [-1.41, 4.872, 8.458], [-16.454, 2.274, 8.458], [-14.574, 11.368, 8.458], [-7.992, 8.12, 8.458], [-6.112, 5.522, 8.458], [-4.231, 2.923, 8.458], [-2.351, 0.325, 8.458], [-8.932, 3.573, 8.458], [-7.052, 0.974, 8.458], [-10.343, 8.445, 7.0], [-8.462, 5.847, 7.0], [-15.044, 9.095, 7.0], [-13.164, 6.496, 7.0], [-11.283, 3.898, 7.0], [-9.403, 1.299, 7.0], [-7.522, 10.394, 7.0], [-2.821, 9.744, 7.0], [-0.94, 7.146, 7.0], [-15.984, 4.547, 7.0], [-14.104, 1.949, 7.0], [-12.223, 11.044, 7.0], [-5.642, 7.795, 7.0], [-3.761, 5.197, 7.0], [-1.88, 2.598, 7.0], [0.0, 0.0, 7.0], [-6.582, 3.248, 7.0], [-4.701, 0.65, 7.0]]}, "structure_after_dft": {"cell_A": [[0.0, 11.693, 0.0], [-16.925, 0.0, 0.0], [0.0, 0.0, 24.892]], "symbols": ["Se", "Se", "Pd", "Pd", "Se", "Se", "Se", "Se", "Pd", "Pd", "Se", "Se", "Se", "Se", "Pd", "Pd", "Se", "Se", "Se", "Se", "Pd", "Pd", "Se", "Se", "Se", "Se", "Pd", "Pd", "Se", "Se", "Se", "Se", "Pd", "Pd", "Se", "Se", "Nb", "Nb", "Nb", "Nb", "Nb", "Nb", "Nb", "Nb", "Nb", "Nb", "Nb", "Nb", "Nb", "Nb", "Nb", "Nb", "Nb", "Nb", "Nb", "Nb", "Nb", "Nb", "Nb", "Nb", "Nb", "Nb", "Nb", "Nb", "Nb", "Nb", "Nb", "Nb", "Nb", "Nb", "Nb", "Nb", "Nb", "Nb", "Nb", "Nb", "Nb", "Nb", "Nb", "Nb", "Nb", "Nb", "Nb", "Nb", "Nb", "Nb", "Nb", "Nb", "Nb", "Nb", "Nb", "Nb", "Nb", "Nb", "Nb", "Nb", "Nb", "Nb", "Nb", "Nb", "Nb", "Nb", "Nb", "Nb", "Nb", "Nb", "Nb", "Nb", "Nb", "Nb", "Nb", "Nb", "Nb", "Nb", "Nb", "Nb", "Nb", "Nb", "Nb", "Nb", "Nb", "Nb", "Nb", "Nb", "Nb", "Nb"], "positions_A": [[-9.533, -0.771, 18.256], [-9.803, 1.532, 17.598], [-8.059, 0.106, 16.487], [-6.232, 5.494, 14.793], [-8.8, 3.682, 14.637], [-6.967, 1.004, 14.532], [-11.849, 5.612, 17.158], [-10.178, 7.335, 17.205], [-10.833, 6.178, 14.897], [-5.1, 9.916, 14.796], [-9.913, 10.677, 14.628], [-8.043, 8.08, 14.526], [-5.81, -0.783, 16.982], [-4.225, 2.765, 14.612], [-3.742, 0.371, 15.98], [-0.705, 3.566, 16.489], [-1.426, 4.888, 14.513], [-1.362, 1.193, 15.808], [-4.178, 5.435, 16.312], [-5.452, 7.511, 16.36], [-3.373, 7.657, 14.818], [-0.414, 9.685, 14.767], [-2.63, 9.868, 16.108], [-0.528, 7.605, 16.171], [3.794, -0.6, 17.645], [1.561, 2.895, 17.227], [0.851, 2.272, 14.802], [6.239, 3.639, 16.299], [3.274, 4.274, 14.476], [5.143, 1.64, 14.668], [1.045, 5.239, 17.075], [3.157, 8.897, 17.603], [1.512, 6.769, 14.904], [5.582, 9.47, 17.53], [2.236, 11.424, 14.584], [4.189, 8.703, 14.584], [-2.757, 9.871, 13.413], [-0.935, 7.251, 13.598], [-7.516, 10.368, 13.485], [-5.671, 7.751, 13.402], [-3.779, 5.196, 13.566], [-1.839, 2.479, 13.547], [-0.035, 0.132, 13.309], [-12.259, 11.03, 13.486], [-10.376, 8.422, 13.405], [-8.5, 5.855, 13.319], [-6.538, 3.243, 13.368], [-4.671, 0.514, 13.342], [-15.058, 9.096, 13.431], [-13.128, 6.495, 13.346], [-11.265, 3.92, 13.452], [-9.402, 1.314, 13.538], [-15.99, 4.583, 13.399], [-14.001, 1.974, 13.308], [-0.468, 9.447, 11.776], [-15.54, 6.854, 11.812], [-5.156, 10.02, 11.761], [-3.292, 7.482, 11.841], [-1.426, 4.884, 11.754], [-16.46, 2.299, 11.764], [-14.579, 11.37, 11.76], [-9.878, 10.728, 11.794], [-7.991, 8.131, 11.741], [-6.103, 5.514, 11.772], [-4.207, 2.911, 11.782], [-2.338, 0.333, 11.718], [-12.699, 8.784, 11.753], [-10.818, 6.177, 11.774], [-8.935, 3.565, 11.775], [-7.046, 0.949, 11.746], [-13.638, 4.236, 11.708], [-11.724, 1.621, 11.786], [-15.044, 9.095, 10.131], [-13.164, 6.496, 10.131], [-2.821, 9.744, 10.131], [-0.94, 7.146, 10.131], [-15.984, 4.547, 10.131], [-14.104, 1.949, 10.131], [-12.223, 11.044, 10.131], [-7.522, 10.394, 10.131], [-5.642, 7.795, 10.131], [-3.761, 5.197, 10.131], [-1.88, 2.598, 10.131], [0.0, 0.0, 10.131], [-10.343, 8.445, 10.131], [-8.462, 5.847, 10.131], [-6.582, 3.248, 10.131], [-4.701, 0.65, 10.131], [-11.283, 3.898, 10.131], [-9.403, 1.299, 10.131], [-12.694, 8.77, 8.464], [-10.813, 6.171, 8.464], [-0.47, 9.419, 8.464], [-15.514, 6.821, 8.464], [-13.634, 4.222, 8.464], [-11.753, 1.624, 8.464], [-9.873, 10.719, 8.464], [-5.171, 10.069, 8.464], [-3.291, 7.471, 8.464], [-1.41, 4.872, 8.464], [-16.454, 2.274, 8.464], [-14.574, 11.368, 8.464], [-7.992, 8.12, 8.464], [-6.112, 5.522, 8.464], [-4.231, 2.923, 8.464], [-2.351, 0.325, 8.464], [-8.932, 3.573, 8.464], [-7.052, 0.974, 8.464], [-10.343, 8.445, 7.036], [-8.462, 5.847, 7.036], [-15.044, 9.095, 7.036], [-13.164, 6.496, 7.036], [-11.283, 3.898, 7.036], [-9.403, 1.299, 7.036], [-7.522, 10.394, 7.036], [-2.821, 9.744, 7.036], [-0.94, 7.146, 7.036], [-15.984, 4.547, 7.036], [-14.104, 1.949, 7.036], [-12.223, 11.044, 7.036], [-5.642, 7.795, 7.036], [-3.761, 5.197, 7.036], [-1.88, 2.598, 7.036], [0.0, 0.0, 7.036], [-6.582, 3.248, 7.036], [-4.701, 0.65, 7.036]]}}, {"contact_thickness": "6 planes", "contact_strains": [0.0423, -0.0283], "area_A2": 197.9, "weight": 0.5, "values": {"electron_barrier_eV": 1.305, "hole_barrier_eV": 0.94, "work_function_of_slab_underside_eV": 3.631, "vacuum_level_change_on_adding_sheet_eV": 1.566, "rigid_work_of_separation_J_per_m2": 6.148, "spacing_between_outer_planes_A": 1.474}, "largest_force_eV_per_A": 0.042, "structure_from_learned_potential": {"cell_A": [[0.0, 11.693, 0.0], [-16.925, 0.0, 0.0], [0.0, 0.0, 26.774]], "symbols": ["Se", "Se", "Pd", "Pd", "Se", "Se", "Se", "Se", "Pd", "Pd", "Se", "Se", "Se", "Se", "Pd", "Pd", "Se", "Se", "Se", "Se", "Pd", "Pd", "Se", "Se", "Se", "Se", "Pd", "Pd", "Se", "Se", "Se", "Se", "Pd", "Pd", "Se", "Se", "Nb", "Nb", "Nb", "Nb", "Nb", "Nb", "Nb", "Nb", "Nb", "Nb", "Nb", "Nb", "Nb", "Nb", "Nb", "Nb", "Nb", "Nb", "Nb", "Nb", "Nb", "Nb", "Nb", "Nb", "Nb", "Nb", "Nb", "Nb", "Nb", "Nb", "Nb", "Nb", "Nb", "Nb", "Nb", "Nb", "Nb", "Nb", "Nb", "Nb", "Nb", "Nb", "Nb", "Nb", "Nb", "Nb", "Nb", "Nb", "Nb", "Nb", "Nb", "Nb", "Nb", "Nb", "Nb", "Nb", "Nb", "Nb", "Nb", "Nb", "Nb", "Nb", "Nb", "Nb", "Nb", "Nb", "Nb", "Nb", "Nb", "Nb", "Nb", "Nb", "Nb", "Nb", "Nb", "Nb", "Nb", "Nb", "Nb", "Nb", "Nb", "Nb", "Nb", "Nb", "Nb", "Nb", "Nb", "Nb", "Nb", "Nb", "Nb", "Nb", "Nb", "Nb", "Nb", "Nb", "Nb", "Nb", "Nb", "Nb", "Nb", "Nb", "Nb", "Nb", "Nb", "Nb", "Nb", "Nb"], "positions_A": [[-27.616, 6.108, 16.29], [-26.794, 8.782, 18.065], [-24.828, 8.198, 16.525], [-22.185, 9.922, 16.535], [-24.924, 10.283, 18.138], [-22.81, 7.051, 17.453], [-28.275, 12.33, 19.235], [-26.676, 14.832, 17.488], [-26.058, 12.439, 17.857], [-21.307, 14.82, 16.533], [-24.514, 16.218, 17.184], [-23.965, 12.868, 16.253], [-20.865, 4.952, 18.182], [-19.981, 9.468, 18.062], [-20.392, 7.416, 16.627], [-15.818, 10.318, 17.984], [-19.194, 12.041, 16.202], [-17.361, 9.39, 16.247], [-21.552, 11.298, 18.611], [-19.164, 15.203, 19.166], [-20.042, 13.194, 18.159], [-16.825, 15.836, 18.313], [-18.354, 16.562, 16.093], [-16.48, 13.974, 16.311], [-17.087, 6.636, 18.512], [-15.167, 8.053, 18.794], [-15.451, 6.684, 16.639], [-11.783, 10.419, 17.819], [-14.499, 11.36, 16.196], [-12.744, 8.683, 16.294], [-16.135, 12.022, 19.774], [-15.239, 14.242, 19.509], [-13.859, 12.313, 18.729], [-12.242, 14.342, 18.063], [-13.63, 15.96, 16.44], [-11.735, 13.106, 15.947], [-2.848, 9.704, 15.284], [-0.955, 7.15, 15.177], [-7.554, 10.492, 15.182], [-5.682, 7.723, 14.998], [-3.812, 5.222, 15.092], [-1.928, 2.592, 15.067], [0.045, -0.018, 15.099], [-12.254, 10.908, 14.941], [-10.308, 8.532, 15.27], [-8.369, 5.876, 15.123], [-6.595, 3.413, 15.086], [-4.696, 0.668, 15.275], [-15.032, 9.006, 15.131], [-13.074, 6.427, 15.109], [-11.18, 3.848, 15.186], [-9.358, 1.436, 15.081], [-15.962, 4.529, 15.098], [-14.137, 1.96, 15.126], [-0.482, 9.406, 13.414], [-15.513, 6.801, 13.464], [-5.179, 10.097, 13.521], [-3.27, 7.485, 13.472], [-1.428, 4.882, 13.355], [-16.466, 2.271, 13.418], [-14.579, 11.342, 13.375], [-9.831, 10.734, 13.466], [-8.003, 8.172, 13.464], [-6.102, 5.54, 13.371], [-4.227, 2.92, 13.452], [-2.371, 0.3, 13.411], [-12.687, 8.716, 13.404], [-10.778, 6.185, 13.497], [-8.92, 3.599, 13.426], [-7.011, 1.0, 13.437], [-13.611, 4.207, 13.459], [-11.746, 1.63, 13.287], [-15.044, 9.095, 11.831], [-13.164, 6.496, 11.831], [-2.821, 9.744, 11.831], [-0.94, 7.146, 11.831], [-15.984, 4.547, 11.831], [-14.104, 1.949, 11.831], [-12.223, 11.044, 11.831], [-7.522, 10.394, 11.831], [-5.642, 7.795, 11.831], [-3.761, 5.197, 11.831], [-1.88, 2.598, 11.831], [0.0, 0.0, 11.831], [-10.343, 8.445, 11.831], [-8.462, 5.847, 11.831], [-6.582, 3.248, 11.831], [-4.701, 0.65, 11.831], [-11.283, 3.898, 11.831], [-9.403, 1.299, 11.831], [-12.694, 8.77, 10.116], [-10.813, 6.171, 10.116], [-0.47, 9.419, 10.116], [-15.514, 6.821, 10.116], [-13.634, 4.222, 10.116], [-11.753, 1.624, 10.116], [-9.873, 10.719, 10.116], [-5.171, 10.069, 10.116], [-3.291, 7.471, 10.116], [-1.41, 4.872, 10.116], [-16.454, 2.274, 10.116], [-14.574, 11.368, 10.116], [-7.992, 8.12, 10.116], [-6.112, 5.522, 10.116], [-4.231, 2.923, 10.116], [-2.351, 0.325, 10.116], [-8.932, 3.573, 10.116], [-7.052, 0.974, 10.116], [-10.343, 8.445, 8.464], [-8.462, 5.847, 8.464], [-15.044, 9.095, 8.464], [-13.164, 6.496, 8.464], [-11.283, 3.898, 8.464], [-9.403, 1.299, 8.464], [-7.522, 10.394, 8.464], [-2.821, 9.744, 8.464], [-0.94, 7.146, 8.464], [-15.984, 4.547, 8.464], [-14.104, 1.949, 8.464], [-12.223, 11.044, 8.464], [-5.642, 7.795, 8.464], [-3.761, 5.197, 8.464], [-1.88, 2.598, 8.464], [0.0, 0.0, 8.464], [-6.582, 3.248, 8.464], [-4.701, 0.65, 8.464], [-7.992, 8.12, 7.0], [-6.112, 5.522, 7.0], [-12.694, 8.77, 7.0], [-10.813, 6.171, 7.0], [-8.932, 3.573, 7.0], [-7.052, 0.974, 7.0], [-5.171, 10.069, 7.0], [-0.47, 9.419, 7.0], [-15.514, 6.821, 7.0], [-13.634, 4.222, 7.0], [-11.753, 1.624, 7.0], [-9.873, 10.719, 7.0], [-3.291, 7.471, 7.0], [-1.41, 4.872, 7.0], [-16.454, 2.274, 7.0], [-14.574, 11.368, 7.0], [-4.231, 2.923, 7.0], [-2.351, 0.325, 7.0]]}, "structure_after_dft": {"cell_A": [[0.0, 11.693, 0.0], [-16.925, 0.0, 0.0], [0.0, 0.0, 26.774]], "symbols": ["Se", "Se", "Pd", "Pd", "Se", "Se", "Se", "Se", "Pd", "Pd", "Se", "Se", "Se", "Se", "Pd", "Pd", "Se", "Se", "Se", "Se", "Pd", "Pd", "Se", "Se", "Se", "Se", "Pd", "Pd", "Se", "Se", "Se", "Se", "Pd", "Pd", "Se", "Se", "Nb", "Nb", "Nb", "Nb", "Nb", "Nb", "Nb", "Nb", "Nb", "Nb", "Nb", "Nb", "Nb", "Nb", "Nb", "Nb", "Nb", "Nb", "Nb", "Nb", "Nb", "Nb", "Nb", "Nb", "Nb", "Nb", "Nb", "Nb", "Nb", "Nb", "Nb", "Nb", "Nb", "Nb", "Nb", "Nb", "Nb", "Nb", "Nb", "Nb", "Nb", "Nb", "Nb", "Nb", "Nb", "Nb", "Nb", "Nb", "Nb", "Nb", "Nb", "Nb", "Nb", "Nb", "Nb", "Nb", "Nb", "Nb", "Nb", "Nb", "Nb", "Nb", "Nb", "Nb", "Nb", "Nb", "Nb", "Nb", "Nb", "Nb", "Nb", "Nb", "Nb", "Nb", "Nb", "Nb", "Nb", "Nb", "Nb", "Nb", "Nb", "Nb", "Nb", "Nb", "Nb", "Nb", "Nb", "Nb", "Nb", "Nb", "Nb", "Nb", "Nb", "Nb", "Nb", "Nb", "Nb", "Nb", "Nb", "Nb", "Nb", "Nb", "Nb", "Nb", "Nb", "Nb", "Nb", "Nb"], "positions_A": [[-27.684, 6.098, 16.248], [-26.559, 8.512, 18.064], [-24.801, 8.092, 16.322], [-22.234, 9.878, 16.483], [-24.857, 10.252, 18.018], [-22.744, 7.247, 17.528], [-27.945, 11.857, 19.41], [-26.589, 14.783, 17.318], [-26.025, 12.366, 17.85], [-21.288, 14.614, 16.477], [-24.569, 16.186, 17.204], [-23.943, 12.807, 16.25], [-21.03, 4.728, 18.16], [-19.694, 9.376, 18.08], [-20.348, 7.455, 16.505], [-15.668, 10.261, 18.128], [-19.278, 12.068, 16.224], [-17.317, 9.384, 16.256], [-21.44, 10.899, 18.691], [-19.296, 15.059, 19.152], [-20.216, 12.988, 18.351], [-17.015, 15.697, 18.11], [-18.412, 16.648, 16.178], [-16.507, 13.975, 16.238], [-16.836, 6.505, 18.653], [-14.944, 7.963, 18.746], [-15.495, 6.761, 16.533], [-11.36, 10.24, 17.647], [-14.546, 11.381, 16.201], [-12.714, 8.734, 16.229], [-15.551, 12.14, 19.789], [-15.242, 14.506, 19.432], [-13.362, 11.628, 18.917], [-13.418, 14.06, 17.903], [-13.723, 16.008, 16.311], [-11.807, 13.165, 16.173], [-2.833, 9.705, 15.244], [-0.943, 7.172, 15.08], [-7.575, 10.436, 15.109], [-5.649, 7.684, 14.964], [-3.874, 5.179, 15.14], [-1.949, 2.631, 15.069], [-0.02, -0.009, 15.084], [-12.244, 10.985, 14.994], [-10.31, 8.506, 15.19], [-8.406, 5.803, 15.059], [-6.626, 3.38, 15.065], [-4.727, 0.589, 15.114], [-15.02, 9.051, 15.101], [-13.131, 6.493, 15.054], [-11.253, 3.831, 15.131], [-9.409, 1.394, 15.148], [-16.028, 4.566, 15.069], [-14.151, 1.964, 15.06], [-0.481, 9.42, 13.401], [-15.524, 6.823, 13.43], [-5.186, 10.059, 13.446], [-3.29, 7.477, 13.43], [-1.463, 4.885, 13.388], [-16.483, 2.291, 13.394], [-14.582, 11.356, 13.371], [-9.854, 10.714, 13.452], [-8.002, 8.144, 13.379], [-6.124, 5.511, 13.365], [-4.248, 2.924, 13.428], [-2.38, 0.314, 13.395], [-12.674, 8.746, 13.383], [-10.786, 6.18, 13.432], [-8.933, 3.572, 13.409], [-7.051, 0.984, 13.425], [-13.646, 4.219, 13.417], [-11.737, 1.629, 13.377], [-15.044, 9.095, 11.829], [-13.164, 6.496, 11.829], [-2.821, 9.744, 11.829], [-0.94, 7.146, 11.829], [-15.984, 4.547, 11.829], [-14.104, 1.949, 11.829], [-12.223, 11.044, 11.829], [-7.522, 10.394, 11.829], [-5.642, 7.795, 11.829], [-3.761, 5.197, 11.829], [-1.88, 2.598, 11.829], [0.0, 0.0, 11.829], [-10.343, 8.445, 11.829], [-8.462, 5.847, 11.829], [-6.582, 3.248, 11.829], [-4.701, 0.65, 11.829], [-11.283, 3.898, 11.829], [-9.403, 1.299, 11.829], [-12.694, 8.77, 10.124], [-10.813, 6.171, 10.124], [-0.47, 9.419, 10.124], [-15.514, 6.821, 10.124], [-13.634, 4.222, 10.124], [-11.753, 1.624, 10.124], [-9.873, 10.719, 10.124], [-5.171, 10.069, 10.124], [-3.291, 7.471, 10.124], [-1.41, 4.872, 10.124], [-16.454, 2.274, 10.124], [-14.574, 11.368, 10.124], [-7.992, 8.12, 10.124], [-6.112, 5.522, 10.124], [-4.231, 2.923, 10.124], [-2.351, 0.325, 10.124], [-8.932, 3.573, 10.124], [-7.052, 0.974, 10.124], [-10.343, 8.445, 8.485], [-8.462, 5.847, 8.485], [-15.044, 9.095, 8.485], [-13.164, 6.496, 8.485], [-11.283, 3.898, 8.485], [-9.403, 1.299, 8.485], [-7.522, 10.394, 8.485], [-2.821, 9.744, 8.485], [-0.94, 7.146, 8.485], [-15.984, 4.547, 8.485], [-14.104, 1.949, 8.485], [-12.223, 11.044, 8.485], [-5.642, 7.795, 8.485], [-3.761, 5.197, 8.485], [-1.88, 2.598, 8.485], [0.0, 0.0, 8.485], [-6.582, 3.248, 8.485], [-4.701, 0.65, 8.485], [-7.992, 8.12, 7.052], [-6.112, 5.522, 7.052], [-12.694, 8.77, 7.052], [-10.813, 6.171, 7.052], [-8.932, 3.573, 7.052], [-7.052, 0.974, 7.052], [-5.171, 10.069, 7.052], [-0.47, 9.419, 7.052], [-15.514, 6.821, 7.052], [-13.634, 4.222, 7.052], [-11.753, 1.624, 7.052], [-9.873, 10.719, 7.052], [-3.291, 7.471, 7.052], [-1.41, 4.872, 7.052], [-16.454, 2.274, 7.052], [-14.574, 11.368, 7.052], [-4.231, 2.923, 7.052], [-2.351, 0.325, 7.052]]}}], "notes_on_the_results": {"notes": ["in the first cell, the atoms of the sheet's lowest plane lie from 1.05 to 2.74 Å over the contact's top plane, and the barriers are means over places that differ by up to 0.62 eV", "in the second cell, the atoms of the sheet's lowest plane lie from 1.08 to 2.92 Å over the contact's top plane, and the barriers are means over places that differ by up to 0.81 eV", "a bond in the sheet has changed by over 10%, so the barriers only say where the free sheet's edges would lie"]}, "run_times": ["starting structure from the learned potential PET-MAD, 2 runs (126 to 144 atoms): 112 to 129 s each on 16 vCPUs (Intel Xeon).", "r²SCAN+rVV10 relaxation in our DFT code, 5 runs (126 to 144 atoms): 1,618 to 5,657 s each on 60 vCPUs (AMD EPYC, Intel Xeon).", "r²SCAN+rVV10 single point in our DFT code, 2 runs (126 to 144 atoms): 156 to 348 s each on 60 vCPUs (AMD EPYC, Intel Xeon).", "r²SCAN+rVV10 single points on the whole and its two parts in our DFT code, 2 runs (126 to 144 atoms): 378 to 515 s each on 60 vCPUs (AMD EPYC, Intel Xeon)."]}